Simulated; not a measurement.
{"formula": "Ba3Nb2O2(PO4)4", "space_group": "P-1", "property": "point defect", "of": {"defect": "interstitial O"}, "method": {"name": "DD-RSH-CAM supercell at one k-point, with the atoms held where r²SCAN left them after a search in PBEsol, and corrected for its size", "program": "VASP 6.6.1, with our DFT code for the band gap and the permittivities, and pydefect 0.10.1 for the correction", "known_error": "This sort of defect wasn't checked systematically, but donors' levels deeper than 0.1 eV were 0.4 eV from measured ones on average, and anion vacancies' 0.2 eV."}, "notes": ["Charges from +4 to −2 were calculated, in a supercell of 81 atoms whose images lie 11.1 Å apart. There, at one mean-value k-point, away from Γ, VASP relaxed 24 defect structures with PBEsol, and then, with r²SCAN, the best at each charge that the defect held. A relaxation stops, often at its first step in the second functional, once it is predicted to gain under 4 meV more in the first or 8 meV in the second, and that gain is counted. One that runs out of steps may have up to 50 meV left. The size correction (after Kumagai and Oba) uses a static permittivity of 8.2 to 12.4 by axis.", "Each charge's spin was chosen at a k-point that splits degenerate levels, and in PBEsol unless another came close there, so a higher one may be the true one. Only its likeliest places were calculated, so a lower one may have been missed. Only the nearest neighbours are listed, so longer bonds may be left out.", "The remaining notes are on the crystal's structure and ground state.", "In a wide-gap oxide of Ti, V, Nb, Ta, Mo or W, the gap in r²SCAN is typically 0 to 15% below the measured edge of absorption, by our tests."], "caution": "Some of these results are doubtful; see the notes after them.", "structure": {"cell": {"a": 4.943, "b": 8.986, "c": 9.564, "alpha": 87.42, "beta": 79.97, "gamma": 78.92}, "sites": [["Ba", "1a", 0, 0, 0], ["Ba", "2i", 0.5056, 0.7706, 0.4067], ["Nb", "2i", 0.2339, 0.6162, 0.7714], ["P", "2i", 0.2034, 0.6306, 0.1396], ["P", "2i", 0.3188, 0.1232, 0.2793], ["O", "2i", 0.034, 0.7525, 0.2406], ["O", "2i", 0.0462, 0.1871, 0.2169], ["O", "2i", 0.0652, 0.4902, 0.1396], ["O", "2i", 0.249, 0.0676, 0.4304], ["O", "2i", 0.232, 0.5691, 0.5956], ["O", "2i", 0.2558, 0.6919, 0.9878], ["O", "2i", 0.4677, 0.2608, 0.2865], ["O", "2i", 0.4881, 0.5718, 0.1913], ["O", "2i", 0.4935, 0.0011, 0.1797]], "relaxed_in": "r²SCAN", "starting_structure": "a measured one from the Crystallography Open Database"}, "values": {"host_band_gap_eV": 7.21, "stable_charges": [3, 2, 1, 0, -2], "transition_levels": [{"charges": "+3/+2", "above_valence_band_eV": 1.81, "below_conduction_band_eV": 5.4}, {"charges": "+2/+1", "above_valence_band_eV": 1.86, "below_conduction_band_eV": 5.35}, {"charges": "+1/0", "above_valence_band_eV": 2.83, "below_conduction_band_eV": 4.38}, {"charges": "0/-2", "above_valence_band_eV": 4.78, "below_conduction_band_eV": 2.42}]}, "ground_state": {"method": "r²SCAN", "program": "our DFT code", "energy_above_hull_meV_per_atom": 0, "magnetic_order": "none"}, "notes_on_the_results": {"notes": ["VASP then ran DD-RSH-CAM on seven of the defect's structures and on the perfect cell, with the atoms held. Those are the states that were stable in r²SCAN or might become so, and the hybrid hasn't tested any other charge. The valence-band top is the perfect cell's highest level, moved by r²SCAN's step from its k-point to the true top, and the gap of 7.2 eV is DD-RSH-CAM's by our DFT code. DD-RSH-CAM's share of exact exchange falls from 100% at short range to 33% at long range, which is the inverse of the crystal's electronic permittivity, and is half way between at 0.4 Å. Where a band edge is made of d levels whose shell isn't full, DD-RSH-CAM's gap can be far too wide: by 1 to 3 eV in the monoxides from MnO to NiO (Liu et al., 2020, J. Phys.: Condens. Matter 32, 015502). In our tests it is 0.7 eV too wide in TiO₂, whose shell is empty, and in LiCoO₂, whose cobalt has no moment, it is 6.5 eV where HSE06 gives 4.2.", "As the Fermi level rises through the gap, the defect's charge goes from +3 to +2, then +1, then 0, then −2. (+3/+2) lies 1.81 eV above the valence-band top and 5.40 eV below the conduction-band bottom. (+2/+1) lies 1.86 eV above the valence-band top and 5.35 eV below the conduction-band bottom. (+1/0) lies 2.83 eV above the valence-band top and 4.38 eV below the conduction-band bottom. (0/−2) lies 4.78 eV above the valence-band top and 2.42 eV below the conduction-band bottom. It takes more than one electron at once (negative U), and there the charge −1 lies 1.40 eV higher.", "Counting from the valence-band top, the study from r²SCAN's energies, in HSE06's gap of 4.9 eV, has (+3/+1) at 0.45 eV; (+1/0) at 1.25 eV; (0/−2) at 3.11 eV. That puts (+3/+1) 4.45 eV, (+1/0) 3.64 eV and (0/−2) 1.78 eV below HSE06's conduction-band bottom.", "At a charge of −2, it has 1 P at 1.50 Å, and one P atom has moved 1.0 Å towards it. At a charge of 0, it has 1 O at 1.48 Å. At a charge of +1, with one unpaired electron and 91% of the atoms' spin on two O, it has 1 O at 1.32 Å. At a charge of +2, it has 2 O at 1.40 to 1.50 Å. At a charge of +3, with one unpaired electron and 87% of the atoms' spin on two O, it has 2 O at 1.32 to 1.41 Å, and one O atom has moved 0.8 Å towards it.", "At a charge of +3, DD-RSH-CAM leaves a force of 3.9 eV/Å, net of any in the perfect cell, on an atom, so that state might gain up to some tenths of an eV by relaxing.", "The charge +2 is stable by only 0.03 eV, which is within this method's error, so it may not be stable at all. In the study in r²SCAN, the last hole at a charge of +3 and +2 is bound hardly more deeply, if at all, than one that traps itself in the perfect crystal, which gains 1.08 eV with its self-interaction avoided. So it may belong or pass to the host, and those charges may not be stable."]}, "run_times": {"this_property": ["Our DFT code, r²SCAN DFPT permittivity and Born charges with their ground state (27 atoms, 24 k-points, further k-points of its own for the field's response): 26 s on 16 vCPUs (AMD EPYC).", "Our DFT code, RPA@r²SCAN dielectric matrix at one q-point with its ground state (27 atoms, 2 k-points, 1,712 empty bands, 150 eV screening cutoff): 58 s on 16 vCPUs (AMD EPYC).", "Our DFT code, DD-RSH-CAM single point (27 atoms, 16 k-points): 2.5 min on 16 vCPUs (AMD EPYC).", "Our DFT code, DD-RSH-CAM's screened stand-in single point with band energies (27 atoms, 16 k-points, bands at 1 k-point): 3.4 min on 16 vCPUs (AMD EPYC).", "Our DFT code, r²SCAN single point (27 atoms, 24 k-points): 17 s on 4 vCPUs (AMD EPYC).", "Our DFT code, HSE06 single point with band energies (27 atoms, 16 k-points, bands at 1 k-point): 2.6 min on 16 vCPUs (AMD EPYC).", "Our DFT code, r²SCAN single point with band energies (27 atoms, 54 k-points, bands at 4 k-points): 11 s on 16 vCPUs (AMD EPYC).", "Our DFT code, r²SCAN DFPT Γ-point phonons, permittivity and Born charges with their ground state (27 atoms, 24 k-points, further k-points of its own for the field's response): 68 s on 16 vCPUs (AMD EPYC).", "pydefect, finite-size charge corrections, 32 runs: 2 to 4 s each on 4 vCPUs (AMD EPYC), summing to 80 s.", "Its runs, timed or not, include those on the perfect crystal, and the semilocal search for the defect's structures."]}}